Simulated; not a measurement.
{"formula": "Ca2ZnSn3", "space_group": "P6_3/mmc", "property": "plasma frequency and Fermi velocity", "method": {"name": "r²SCAN", "program": "The DFT code and BoltzTraP2 26.3.1", "known_error": "In our tests on 28 metals, its plasma frequencies missed the measured ones by 13% in the median and were mostly too high, most of all in the magnets Fe and FeSn, at 1.7 and 2.6 times the measured."}, "notes": ["BoltzTraP2 interpolated the bands from 2400 irreducible k-points. The sums over the Fermi surface are at 300 K, without spin–orbit coupling. The plasma frequency is Drude's, unscreened. All electrons are taken to have one mean free path λ, which isn't calculated. Correlations that make electrons heavier are left out."], "caution": "Some of these results are doubtful; see the notes after them.", "values": {"plasma_frequency_eV": 1.4, "rms_fermi_velocity_1e5_m_per_s": 4.4, "resistivity_times_mean_free_path_1e-16_ohm_m2": 119, "lowest_plasma_frequency_eV": 1.35, "highest_plasma_frequency_eV": 1.48, "resistivity_times_mean_free_path_along_best_axis_1e-16_ohm_m2": 116, "resistivity_times_mean_free_path_along_worst_axis_1e-16_ohm_m2": 121}, "structure": {"cell": {"a": 4.53, "c": 18.634}, "sites": [["Ca", "4e", 0, 0, 0.1376], ["Zn", "2c", "1/3", "2/3", 0.25], ["Sn", "2d", "1/3", "2/3", 0.75], ["Sn", "4f", "1/3", "2/3", 0.0339]], "relaxed_in": "r²SCAN", "starting_structure": "a calculated one, made by putting other elements into a structure from the Materials Project or the Crystallography Open Database and relaxing it with the learned potential PET-OMat"}, "ground_state": {"method": "r²SCAN", "program": "dft", "energy_above_hull_meV_per_atom": 32, "magnetic_order": "none"}, "notes_on_the_results": {"notes": ["The plasma frequency is 1.35 eV in the ab plane and 1.48 along c, with a root mean square of 1.40. On their own k-mesh, these sums have 0.11 states per eV and atom at the Fermi level.", "The resistivity times λ is 121 × 10⁻¹⁶ Ω m² in the ab plane and 116 along c, with a harmonic mean of 119.", "In this method it has few carriers, whose number rests on a slight overlap of the bands, so these figures are only rough."]}, "run_times": {"this_property": ["r²SCAN single point with band energies (12 atoms, 243 k-points, bands at 28 k-points): 20 s on 4 vCPUs (AMD EPYC).", "r²SCAN single point with band energies, 11 runs (12 atoms, 243 k-points): from 11 s (bands at 81 k-points) to 55 s (bands at 1,200 k-points) on 16 vCPUs (AMD EPYC), summing to 4.9 min.", "BoltzTraP2, band interpolation and Boltzmann transport, 6 runs (12 atoms): from 4 s (7 bands, 28 irreducible k-points) to 70 s (10 bands, 2,400 irreducible k-points) on 4 vCPUs (AMD EPYC), summing to 1.7 min.", "Together these used 86 vCPU-minutes."]}}